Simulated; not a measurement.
{"formula": "AlTa7N8", "space_group": "Fm-3m", "property": "lattice thermal conductivity", "of": {"temperature_K": 300}, "method": {"name": "harmonic phonons by finite displacements in r²SCAN", "program": "Our DFT code for the forces and phonopy 4.13 for the interpolation, with our own scripts for the force constants and sums", "known_error": "In our tests of r²SCAN, 11 of 136 crystals with a measured structure had an imaginary mode, and in 7 crystals whose lowest mode was at 20i to 73i cm⁻¹, VASP's lay within 9 cm⁻¹ of it."}, "notes": ["The electrons are smeared by 0.15 eV, which weakens any anomaly that comes from the Fermi surface.", "In a metal an imaginary mode can depend on the functional: in our test on a compound without moments, one of about 70i cm⁻¹ in r²SCAN was a real 75 in PBEsol.", "The k-points can move a metal's low modes far: in our tests a denser mesh raised one by half in one metal, and made a large imaginary one real in another.", "The values leave out spin–orbit coupling."], "caution": "Some of these results are doubtful; see the notes after them.", "values": {"conductivity_W_per_m_K": null}, "structure": {"cell": {"a": 8.722}, "sites": [["Al", "4a", 0, 0, 0], ["Ta", "4b", 0.5, 0.5, 0.5], ["Ta", "24d", 0, 0.25, 0.25], ["N", "8c", 0.25, 0.25, 0.25], ["N", "24e", 0.2285, 0, 0]], "relaxed_in": "r²SCAN", "starting_structure": "an ordered model of a disordered alloy, made by putting other elements into a structure from the Materials Project or the Crystallography Open Database and relaxing it with the learned potential PET-OMat"}, "ground_state": {"method": "r²SCAN", "program": "our DFT code", "energy_above_hull_meV_per_atom": 373, "magnetic_order": "none"}, "notes_on_the_results": {"notes": ["No conductivity was calculated, since the Boltzmann equation needs every phonon to be real.", "The imaginary modes weren't calculated again with more k-points, although too few can make one where the bands are steep.", "There are imaginary modes at 3 of the 3 wavevectors that were calculated. The lowest calculated mode is 161i cm⁻¹ at Γ. It has 90% of its kinetic energy on Ta and 10% on N. N moves furthest. So the crystal, as calculated, would distort at 0 K, unless zero-point motion prevents it. Heat can make such a structure stable, which harmonic phonons can't show."]}, "run_times": {"this_property": ["Our DFT code, r²SCAN single point (16 atoms, 6×6×6 k-mesh): 11 s on 4 vCPUs (AMD EPYC).", "Our DFT code, r²SCAN single point, 17 runs: from 10 s (16 atoms, 6×6×6 k-mesh) to 36 s (32 atoms, 108 k-points) on 16 vCPUs (AMD EPYC), summing to 6.9 min.", "phonopy, phonon spectrum and thermal properties from given force constants (16 atoms): 2 s on 4 vCPUs (Intel Xeon).", "phonopy, phonon density of states from given force constants (16 atoms): 1 s on 4 vCPUs (Intel Xeon).", "Together these used 1.9 vCPU-hours."]}}